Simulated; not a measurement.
{"formula": "Zr4PTe4", "space_group": "C2/m", "property": "optical response and colour of a metal", "method": {"name": "r²SCAN+rVV10", "program": "dft", "known_error": "In our tests on 21 metals, its reflectance near 633 nm missed the measured one by 4 percentage points in the median, but by 19 to 28 in copper, TiN and AuAl₂, and in an earlier test by 38 in VN."}, "notes": ["The spectrum is that of independent particles, without local fields or spin–orbit coupling. The free electrons' damping isn't calculated, but taken as 0.1 eV. The transitions between bands are smeared by 0.1 eV, and their lifetimes, which would smooth peaks and dips, are left out.", "A reflectance is a flat surface's at normal incidence, and the colour is that of its mirror reflection in daylight. They and ε are means over polarisations. The film is free-standing and has that mean ε, and the sunlight is AM1.5G. The sphere is far smaller than the wavelength, and a value for a range is a mean over photon energy. The dip is the lowest clear local minimum from 390 to 750 nm, and its place is only rough.", "The lowest plasmon is taken as the first energy at which ε₁ rises through zero with an ε₂ under 2, or under 5 if that zero is sharp. The strongest peak of energy loss can lie far higher. Over 8 eV ε₁ often grazes zero, so the plasmon can be many eV wide, and another zero could have counted. Its energy hasn't been tested against measurement."], "structure": {"cell": {"a": 13.499, "b": 3.96, "c": 9.919, "beta": 120.45}, "sites": [["Zr", "4i", 0.1749, 0, 0.2631], ["Zr", "4i", 0.4214, 0, 0.0817], ["P", "2a", 0, 0, 0], ["Te", "4i", 0.1911, 0, 0.7989], ["Te", "4i", 0.3966, 0, 0.5902]], "relaxed_in": "r²SCAN+rVV10", "starting_structure": "a guess, made by putting other elements into another crystal's structure, and relaxing or resizing it with learned potentials"}, "values": {"unscreened_plasma_energy_of_free_electrons_eV": 2.2, "least_unscreened_plasma_energy_over_polarisations_eV": 0.76, "polarisation_of_plasmon_and_onset": "in the direction in which the crystal conducts best", "lowest_plasmon_eV": 17.85, "interband_onset_eV": null, "reflectance_percent": {"450 nm": 41, "550 nm": 47, "633 nm": 49, "650 nm": 49}, "permittivity_at_633_nm": {"ε1": 9.4, "ε2": 20}, "dip_in_reflectance": {"wavelength_nm": 400, "reflectance_percent": 35}, "interband_ε2": {"0.5 eV": 5.2, "0.75 eV": 5.8, "1 eV": 8.3, "1.25 eV": 12, "1.5 eV": 15, "2 eV": 20, "3 eV": 9.5, "5 eV": 10}, "colour_CIELAB": {"L*": 74, "a*": -1, "b*": 7, "C*": 7}, "sunlight_absorbed_by_an_opaque_piece_percent": 55, "daylight_through_a_10_nm_film_percent": 25, "width_of_hyperbolic_range_eV": 0.4, "absorption_of_a_small_sphere_in_water_um2_per_um3": {"400 to 700 nm": 15, "700 to 1350 nm": 3.4}, "mean_interband_ε2_from_800_to_2500_nm": 9.1}, "ground_state": {"method": "r²SCAN+rVV10", "program": "dft", "energy_above_hull_meV_per_atom": 0, "magnetic_order": "none"}, "notes_on_the_results": {"notes": ["The free electrons' plasma energy is 2.20 eV (3.5 along b, 1.1 along c and 0.8 perpendicular to the bc plane). The plasmon is given for light polarised in the direction in which the crystal conducts best. That polarisation's ε₁ first rises through zero at 0.85 eV, but with an ε₂ of 7.0 that is too damped to count as a plasmon. The lowest zero that is sharp, or has little loss, is the plasmon at 17.85 eV.", "Up to 8 eV, the mean ε₂ of the transitions between bands has a local peak of 21 at 1.9 eV. For light polarised in the direction in which the crystal conducts best, the ε₂ of the transitions between bands is already over 1 at 0.3 eV, the lowest energy that is looked at, so no onset is given. A clear window, in which it stays under 1 just above the plasmon, is looked for only where the plasmon lies under 5 eV.", "At 633 nm, depending on the polarisation, the reflectance runs from 46 to 53%, a contrast of 7 points.", "The absorption of a small sphere of it in water has no strong, clear peak between 0.5 and 5 eV, but rises to 43 μm² per μm³ by 5 eV. The sphere's plasmon needs ε₁ near −3.5 and a small ε₂.", "From 0.3 eV, the lowest energy that is looked at, to 0.70 eV the crystal is hyperbolic: ε₁ is negative for one polarisation and positive for another, and in both larger in size than ε₂. The loss matters least at 0.44 eV, where ε is −53 + 23i along b and 15 + 5.0i at 3° from c. Its upper end is set by the negative ε₁, and just beyond it ε is −9.2 + 9.6i along b."]}, "run_times": {"this_property": ["r²SCAN+rVV10 single point with independent-particle optics (9 atoms, 288 k-points, 84 empty bands): 24 min on 16 vCPUs (AMD EPYC)."]}}